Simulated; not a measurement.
{"formula": "Hf5In2Al", "space_group": "I4/mmm", "property": "orbital make-up of the electronic states", "method": {"name": "r²SCAN, with Löwdin's projections of the states", "program": "our DFT code", "known_error": "In our tests on 61 crystals, our DFT code and VASP agreed within 0.05 eV on a centre and 1 point on a share nine times in ten, but another choice of orbitals often changes a share by 10 to 60% of itself, and typically moves a centre by 0.1 eV, or by 0.3 for an early metal's d and 0.7 for a metal's p."}, "notes": ["Our DFT code projects the states on free atoms' orbitals, made orthogonal by Löwdin's method, and our own script averages over energy, so counts and shares are approximate.", "A shell's centre is the mean energy of the middle 80% of its filled states, over all its element's atoms, and its marks are the means around their 10% and 90% points. Its count includes its share of the bonds, so a formally empty shell has one too.", "Energies are from the Fermi level, and states are counted down to −17 eV. A shell may have gaps between its marks, so its centre is a mean and needn't be a level. Weight in a distant band can pull a mark far out, and the centre too.", "Densities of states are of both spins, and are converged to about 5%, except beside narrow peaks and in dips. Those at the Fermi level are averaged over about 0.1 eV, so beside a steep edge they take in its tail.", "The rest of the states lies in shells that aren't named, such as most elements' outer s, or in no orbital, as between the atoms. Most metals' empty p shells aren't projected on, so their neighbours' counts and shares take in part of that weight.", "These states are calculated without spin–orbit coupling, which would split Hf 5d and In 5p."], "values": {"filled_shells": {"Hf 5d": {"electrons_per_atom": 3.1, "centre_eV": -1.68, "lower_mark_eV": -4.4, "upper_mark_eV": -0.3}, "In 5s": {"electrons_per_atom": 1.0, "centre_eV": -6.27, "lower_mark_eV": -8.9, "upper_mark_eV": -2.8}, "In 5p": {"electrons_per_atom": 2.3, "centre_eV": -3.16, "lower_mark_eV": -7.2, "upper_mark_eV": -0.7}, "Al 3p": {"electrons_per_atom": 2.4, "centre_eV": -2.63, "lower_mark_eV": -4.9, "upper_mark_eV": -0.9}}, "states_at_the_fermi_level_per_eV_per_atom": 0.82, "mean_states_per_eV_per_atom_in_ranges_from_the_fermi_level": {"−1.5 to 0 eV": 0.83, "−0.3 to 0 eV": 0.7, "0 to 0.3 eV": 0.78, "0 to 1.5 eV": 0.57}, "shares_at_the_fermi_level_percent": {"Hf 5d": 73, "In 5p": 11, "Al 3p": 6, "In 5s": 1, "the rest": 8}, "states_at_the_fermi_level_per_eV_per_atom_of_its_element": {"Hf 5d": 0.96, "In 5s": 0.029, "In 5p": 0.37, "Al 3p": 0.4}}, "structure": {"cell": {"a": 4.307, "c": 17.991}, "sites": [["Hf", "2a", 0, 0, 0], ["Hf", "8g", 0, 0.5, 0.12], ["In", "4e", 0, 0, 0.2502], ["Al", "2b", 0, 0, 0.5]], "relaxed_in": "r²SCAN", "starting_structure": "a calculated one from the Alexandria database"}, "ground_state": {"method": "r²SCAN", "program": "our DFT code", "energy_above_hull_meV_per_atom": 21, "magnetic_order": "none"}, "notes_on_the_results": {"notes": ["Within 1.5 eV of the Fermi level the density of states, per eV and atom and averaged over about 0.1 eV, is highest (1.00) at −0.55 eV. It stays above half of that from −2.68 to +0.33 eV, which reaches beyond those 1.5 eV. Within 1.5 eV of the Fermi level it is lowest (0.37) at +0.65 eV."]}, "run_times": {"this_property": ["Our DFT code, r²SCAN single point with density of states (8 atoms, 9×9×9 k-mesh, 16×16×16 k-mesh for the density of states): 30 s on 16 vCPUs (AMD EPYC)."]}}